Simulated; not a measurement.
{"series": "CH3CH2CH2CH*, on the clean faces of conductors", "what_changes": "the face", "about": "These values are gathered from the members' own records, and the series may have further members that aren't given here. A pair of members is compared in the methods that have both. The methods disagree on it if two put it in opposite orders, each by more than any stated margin, and it's otherwise too close to tell if one is within that margin. Signs are counted likewise. A percentage is null where the mean size is within the margin. Agreement between methods doesn't show that they're right.", "quantities": [{"quantity": "the energy of 4 CH4(g) → CH3CH2CH2CH* + 4 H2(g), in eV", "methods_and_checks": ["Plane-wave PAW DFT. rev-vdW-DF2 made the structures and vibrations, from starts that learned potentials proposed, and r²SCAN+rVV10, optB88-vdW and RPBE are single points on those structures. optB88-vdW is close kin to rev-vdW-DF2, so their agreement shows little, and RPBE has no dispersion, so it binds large fragments too weakly. A star marks what is adsorbed. Each fragment is alone in its cell on a clean face, where a film that grows is crowded and rough. Energies are electronic, with no zero-point energy unless they say so. Against 9 binding energies of H, O and small molecules on Ru, Rh and Ir, derived from measurements, the mean absolute error was 0.33 eV (29% of the mean size) in rev-vdW-DF2, 0.49 (43%) in r²SCAN+rVV10, 0.33 (29%) in optB88-vdW and 0.29 (25%) in RPBE. In rev-vdW-DF2, all of them were too strong. RPBE's error is mostly that of NH₃ and two alkanes, which it binds too weakly or not at all. In rev-vdW-DF2, 7 differences between them of over 0.2 eV (0.61 on average) were 25% off, and 100% had the right sign. So rev-vdW-DF2 missed our pass mark (0.2 eV and 25%, with differences under 50% off and 85% right in sign). Trends between faces are barely tested. No measured case had a halogen, a precursor or a large ligand, or was on Mo or a compound."], "members": [{"member": "Al₃Sc(111)", "rev-vdW-DF2": 2.13, "r²SCAN+rVV10": 2.41, "optB88-vdW": 2.09, "RPBE": 3.38}, {"member": "Al₃Ti(110)", "rev-vdW-DF2": 2.67, "r²SCAN+rVV10": 3.04, "optB88-vdW": 2.59, "RPBE": 3.9}, {"member": "C49-TiSi₂(021)", "rev-vdW-DF2": 2.39, "r²SCAN+rVV10": 2.68, "optB88-vdW": 2.33, "RPBE": 3.6}, {"member": "C54-TiSi₂(111)", "rev-vdW-DF2": 2.6, "r²SCAN+rVV10": 2.95, "optB88-vdW": 2.58, "RPBE": 3.93}, {"member": "C54-TiSi₂(131)", "rev-vdW-DF2": 1.83, "r²SCAN+rVV10": 2.1, "optB88-vdW": 1.82, "RPBE": 3.21}, {"member": "Co(0001)", "rev-vdW-DF2": 2.46, "r²SCAN+rVV10": 2.92, "optB88-vdW": 2.49, "RPBE": 3.88}, {"member": "CoSi(100)", "rev-vdW-DF2": 2.35, "r²SCAN+rVV10": 2.52, "optB88-vdW": 2.37, "RPBE": 3.62}, {"member": "CoSi₂(110)", "rev-vdW-DF2": 2.06, "r²SCAN+rVV10": 2.27, "optB88-vdW": 2.0, "RPBE": 3.35}, {"member": "CoSi₂(111)", "rev-vdW-DF2": 2.47, "r²SCAN+rVV10": 2.69, "optB88-vdW": 2.46, "RPBE": 3.66}, {"member": "CsCl-type RuSi(110)", "rev-vdW-DF2": 2.93, "r²SCAN+rVV10": 3.2, "optB88-vdW": 2.95, "RPBE": 4.34}, {"member": "HfSi(210)", "rev-vdW-DF2": 2.06, "r²SCAN+rVV10": 2.34, "optB88-vdW": 2.07, "RPBE": 3.45}, {"member": "Ir(100)", "rev-vdW-DF2": 1.87, "r²SCAN+rVV10": 2.02, "optB88-vdW": 1.87, "RPBE": 3.15}, {"member": "Ir(111)", "rev-vdW-DF2": 2.13, "r²SCAN+rVV10": 2.27, "optB88-vdW": 2.15, "RPBE": 3.53}, {"member": "Ir(211)", "rev-vdW-DF2": 1.61, "r²SCAN+rVV10": 1.75, "optB88-vdW": 1.58, "RPBE": 2.87}, {"member": "Mo(110)", "rev-vdW-DF2": 1.72, "r²SCAN+rVV10": 1.9, "optB88-vdW": 1.79, "RPBE": 3.2}, {"member": "Mo₃Si(110)", "rev-vdW-DF2": 2.59, "r²SCAN+rVV10": 2.95, "optB88-vdW": 2.55, "RPBE": 3.8}, {"member": "NbSi₂(10-12)", "rev-vdW-DF2": 2.19, "r²SCAN+rVV10": 2.46, "optB88-vdW": 2.16, "RPBE": 3.5}, {"member": "Ni(111)", "rev-vdW-DF2": 2.43, "r²SCAN+rVV10": 2.73, "optB88-vdW": 2.45, "RPBE": 3.82}, {"member": "NiAl(110)", "rev-vdW-DF2": 3.24, "r²SCAN+rVV10": 3.49, "optB88-vdW": 3.23, "RPBE": 4.52}, {"member": "Ni₂Al₃(10-11)", "rev-vdW-DF2": 2.03, "r²SCAN+rVV10": 2.37, "optB88-vdW": 1.93, "RPBE": 3.0}, {"member": "Pt(111)", "rev-vdW-DF2": 2.22, "r²SCAN+rVV10": 2.35, "optB88-vdW": 2.21, "RPBE": 3.56}, {"member": "Rh(100)", "rev-vdW-DF2": 2.11, "r²SCAN+rVV10": 2.19, "optB88-vdW": 2.17, "RPBE": 3.57}, {"member": "Rh(111)", "note": "In DFT 3 of its 5 starts didn't stay whole, and the lowest of those became CH3CH2CH2C* + H*, so this minimum may be a high and short-lived one, whose energy is no guide to how strongly the face binds it.", "rev-vdW-DF2": 2.19, "r²SCAN+rVV10": 2.33, "optB88-vdW": 2.23, "RPBE": 3.58}, {"member": "Rh(211)", "rev-vdW-DF2": 2.0, "r²SCAN+rVV10": 2.17, "optB88-vdW": 1.96, "RPBE": 3.31}, {"member": "RhAl(110)", "rev-vdW-DF2": 2.95, "r²SCAN+rVV10": 3.25, "optB88-vdW": 2.97, "RPBE": 4.19}, {"member": "Ru(0001)", "rev-vdW-DF2": 2.0, "r²SCAN+rVV10": 2.17, "optB88-vdW": 2.06, "RPBE": 3.4}, {"member": "Ru(10-11)", "note": "In DFT 2 of its 5 starts didn't stay whole, and the lowest of those became CH3CH2CH2C* + H*, so this minimum may be a high and short-lived one, whose energy is no guide to how strongly the face binds it.", "rev-vdW-DF2": 1.78, "r²SCAN+rVV10": 1.93, "optB88-vdW": 1.85, "RPBE": 3.12}, {"member": "Ru(10-15)", "rev-vdW-DF2": 1.94, "r²SCAN+rVV10": 2.07, "optB88-vdW": 1.98, "RPBE": 3.38}, {"member": "RuAl(100)", "rev-vdW-DF2": 2.88, "r²SCAN+rVV10": 3.43, "optB88-vdW": 2.75, "RPBE": 3.86}, {"member": "RuAl(110)", "note": "In DFT 1 of its 5 starts didn't stay whole, and the lowest of those became CH3CH2CH2C* + H*, so this minimum may be a high and short-lived one, whose energy is no guide to how strongly the face binds it.", "rev-vdW-DF2": 2.18, "r²SCAN+rVV10": 2.34, "optB88-vdW": 2.27, "RPBE": 3.52}, {"member": "ScSi(010)", "rev-vdW-DF2": 2.86, "r²SCAN+rVV10": 3.2, "optB88-vdW": 2.8, "RPBE": 4.23}, {"member": "TiN(100)", "rev-vdW-DF2": 3.46, "r²SCAN+rVV10": 3.74, "optB88-vdW": 3.42, "RPBE": 4.88}, {"member": "TiSi(210)", "rev-vdW-DF2": 2.1, "r²SCAN+rVV10": 2.43, "optB88-vdW": 2.11, "RPBE": 3.51}, {"member": "W(110)", "rev-vdW-DF2": 1.59, "r²SCAN+rVV10": 1.67, "optB88-vdW": 1.7, "RPBE": 3.07}, {"member": "ZrSi₂(021)", "rev-vdW-DF2": 2.28, "r²SCAN+rVV10": 2.57, "optB88-vdW": 2.22, "RPBE": 3.51}, {"member": "hexagonal MoSi₂(10-11)", "rev-vdW-DF2": 2.09, "r²SCAN+rVV10": 2.32, "optB88-vdW": 2.07, "RPBE": 3.14}, {"member": "tetragonal MoSi₂(110)", "rev-vdW-DF2": 2.1, "r²SCAN+rVV10": 2.38, "optB88-vdW": 2.14, "RPBE": 3.53}, {"member": "tetragonal WSi₂(112)", "rev-vdW-DF2": 2.24, "r²SCAN+rVV10": 2.48, "optB88-vdW": 2.2, "RPBE": 3.4}, {"member": "γ-TiAl(110)", "rev-vdW-DF2": 2.4, "r²SCAN+rVV10": 2.71, "optB88-vdW": 2.41, "RPBE": 3.7}, {"member": "η₂-CuAl(001)", "rev-vdW-DF2": 2.48, "r²SCAN+rVV10": 2.97, "optB88-vdW": 2.33, "RPBE": 3.55}, {"member": "θ-CuAl₂(001)", "rev-vdW-DF2": 2.11, "r²SCAN+rVV10": 2.31, "optB88-vdW": 2.02, "RPBE": 3.17}, {"member": "θ-CuAl₂(101)", "rev-vdW-DF2": 2.86, "r²SCAN+rVV10": 3.11, "optB88-vdW": 2.8, "RPBE": 3.99}], "agreement": {"margin": 0.05, "all methods but RPBE": {"on_each_member's_sign": {"agree": 42, "disagree": 0}, "on_each_pair's_order": {"agree": 715, "disagree": 29, "too_close_to_tell": 117}}, "all methods": {"on_each_member's_sign": {"agree": 42, "disagree": 0}, "on_each_pair's_order": {"agree": 658, "disagree": 63, "too_close_to_tell": 140}}, "r²SCAN+rVV10 against rev-vdW-DF2": {"on_each_member's_sign": {"agree": 42, "disagree": 0}, "on_each_pair's_order": {"agree": 745, "disagree": 10, "too_close_to_tell": 106}, "mean_difference": 0.252, "mean_absolute_difference_as_percent_of_the_mean_size": 11.0, "mean_absolute_difference_in_changes_between_members_as_percent_of_their_mean_size": 24.9}, "optB88-vdW against rev-vdW-DF2": {"on_each_member's_sign": {"agree": 42, "disagree": 0}, "on_each_pair's_order": {"agree": 760, "disagree": 3, "too_close_to_tell": 98}, "mean_difference": -0.0107, "mean_absolute_difference_as_percent_of_the_mean_size": 2.0, "mean_absolute_difference_in_changes_between_members_as_percent_of_their_mean_size": 13.9}, "RPBE against rev-vdW-DF2": {"on_each_member's_sign": {"agree": 42, "disagree": 0}, "on_each_pair's_order": {"agree": 695, "disagree": 29, "too_close_to_tell": 137}, "mean_difference": 1.29, "mean_absolute_difference_as_percent_of_the_mean_size": 56.2, "mean_absolute_difference_in_changes_between_members_as_percent_of_their_mean_size": 31.7}}}]}